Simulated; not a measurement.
{"formula": "Sr2Zn7", "space_group": "R-3m", "property": "plasma frequency and Fermi velocity", "method": {"name": "r²SCAN", "program": "The DFT code and BoltzTraP2 26.3.1", "known_error": "In our tests on 28 metals, its plasma frequencies missed the measured ones by 13% in the median and were mostly too high, most of all in the magnets Fe and FeSn, at 1.7 and 2.6 times the measured."}, "notes": ["BoltzTraP2 interpolated the bands from 4070 irreducible k-points. The sums over the Fermi surface are at 300 K, without spin–orbit coupling. The plasma frequency is Drude's, unscreened. All electrons are taken to have one mean free path λ, which isn't calculated. Correlations that make electrons heavier are left out."], "structure": {"cell": {"a": 5.601, "c": 38.829}, "sites": [["Sr", "6c", 0, 0, 0.3489], ["Sr", "6c", 0, 0, 0.4474], ["Zn", "3a", 0, 0, 0], ["Zn", "6c", 0, 0, 0.1133], ["Zn", "6c", 0, 0, 0.2197], ["Zn", "9d", 0.5, 0, 0.5], ["Zn", "18h", 0.1669, 0.8331, 0.726]], "relaxed_in": "r²SCAN", "starting_structure": "a calculated one from the Alexandria database"}, "values": {"plasma_frequency_eV": 4.17, "rms_fermi_velocity_1e5_m_per_s": 5.79, "resistivity_times_mean_free_path_1e-16_ohm_m2": 17.5, "lowest_plasma_frequency_eV": 2.93, "highest_plasma_frequency_eV": 4.68, "resistivity_times_mean_free_path_along_best_axis_1e-16_ohm_m2": 14.5, "resistivity_times_mean_free_path_along_worst_axis_1e-16_ohm_m2": 30.1}, "ground_state": {"method": "r²SCAN", "program": "dft", "energy_above_hull_meV_per_atom": 46, "magnetic_order": "none"}, "notes_on_the_results": {"notes": ["The plasma frequency is 4.68 eV in the ab plane and 2.93 along c, with a root mean square of 4.17. On their own k-mesh, these sums have 0.39 states per eV and atom at the Fermi level.", "The resistivity times λ is 14.5 × 10⁻¹⁶ Ω m² in the ab plane and 30.1 along c, with a harmonic mean of 17.5."]}, "run_times": {"this_property": ["r²SCAN single point with band energies, 13 runs (18 atoms, 144 k-points): from 13 s (bands at 80 k-points) to 1.7 min (bands at 1,456 k-points) on 16 vCPUs (AMD EPYC), summing to 12 min.", "BoltzTraP2, band interpolation and Boltzmann transport, 5 runs (18 atoms, 10 bands): from 5 s (42 irreducible k-points) to 19 s (1,456 irreducible k-points) on 4 vCPUs, summing to 45 s.", "BoltzTraP2, band interpolation and Boltzmann transport (18 atoms, 10 bands, 4,070 irreducible k-points): 74 s on 32 vCPUs (AMD EPYC).", "Together these used 3.9 vCPU-hours."]}}